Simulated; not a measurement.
{"material": "amorphous Si₃₃H₂₈N₂₈C₁₁ at 2.725 g/cm³", "nominal_atomic_percent": {"C": 11.0, "H": 28.0, "N": 28.0, "Si": 33.0}, "how_its_cells_were_made": "Learned potentials (NEPs) cooled 6 melts of about 124 atoms (starting temperature 3800 to 4000 K) at 8.6 to 34 K/ps, at the stated density. Of several coolings of each, the amorphous one of lowest energy was annealed by the learned potential PET-MAD. The amorphous ones were 1 from NEP89 and 5 from the NEP fitted to PBEsol. VASP, in r²SCAN+rVV10 without spin, then relaxed each glass's atoms at 0 K. Springs hindered gas molecules from forming while it was hot. The density is an input. So fast a quench leaves far more dangling bonds than a real film has, and the composition may really crystallise or unmix.", "cell": "Number 4 of 6. One cell's values scatter about the glass's.", "atoms_in_the_cell": {"C": 14, "H": 35, "N": 35, "Si": 42}, "structure": {"method": "A learned potential's quench, last relaxed in r²SCAN+rVV10 by our DFT code.", "cubic_cell_side_angstrom": 10.451, "positions_angstrom": {"C": [[7.63, 4.67, 5.86], [4.61, 5.66, 7.34], [1.89, 0.08, 2.45], [7.36, 6.36, 9.11], [6.85, 0.09, 3.26], [7.29, 8.73, 8.52], [7.23, 7.63, 9.49], [2.01, 8.44, 0.24], [2.05, 3.41, 1.99], [2.17, 4.12, 6.72], [6.92, 8.05, 0.43], [7.97, 3.53, 9.12], [7.3, 0.8, 10.13], [6.95, 1.21, 4.38]], "H": [[4.81, 9.61, 10.02], [7.54, 1.37, 0.58], [6.35, 0.31, 10.34], [5.13, 5.97, 6.43], [7.6, 0.24, 2.49], [1.73, 5.58, 0.53], [7.49, 8.94, 0.71], [5.35, 5.58, 4.69], [2.3, 9.54, 2.26], [4.21, 0.03, 8.83], [3.96, 8.19, 8.34], [2.77, 2.7, 2.36], [6.39, 2.33, 1.55], [4.99, 6.28, 8.15], [6.61, 9.53, 8.79], [4.2, 4.3, 3.16], [8.29, 9.2, 8.49], [7.33, 2.13, 3.92], [1.56, 7.85, 3.4], [4.99, 3.52, 5.97], [4.41, 2.73, 2.27], [2.24, 0.74, 1.65], [2.38, 7.95, 1.14], [6.8, 5.35, 5.79], [1.49, 4.31, 4.46], [4.91, 4.64, 7.56], [8.1, 4.82, 6.82], [7.25, 3.64, 5.84], [7.51, 6.18, 8.05], [6.63, 6.92, 6.41], [9.02, 2.22, 0.73], [7.95, 4.06, 8.16], [8.06, 0.04, 10.02], [2.37, 9.47, 0.29], [8.31, 6.99, 6.47]], "N": [[1.95, 9.15, 7.82], [4.19, 0.56, 3.94], [10.05, 10.06, 0.83], [0.35, 3.26, 8.24], [9.76, 6.36, 4.42], [8.03, 1.26, 7.31], [5.09, 0.33, 6.42], [2.04, 6.38, 8.51], [10.17, 7.8, 9.17], [10.36, 4.63, 2.33], [4.48, 2.85, 5.4], [1.85, 9.72, 5.11], [2.83, 1.63, 7.41], [10.18, 1.7, 2.98], [1.83, 1.92, 4.78], [4.65, 8.91, 2.01], [5.37, 8.35, 4.51], [10.13, 5.19, 9.99], [9.99, 3.54, 5.29], [3.14, 3.72, 9.56], [7.65, 9.28, 5.64], [10.37, 8.39, 6.34], [1.75, 1.37, 9.64], [9.97, 2.45, 0.41], [2.44, 6.95, 5.74], [10.02, 9.2, 3.56], [9.78, 0.66, 5.42], [5.6, 4.51, 10.45], [10.0, 7.29, 1.53], [7.91, 5.37, 1.3], [4.29, 7.08, 10.34], [7.74, 7.65, 3.16], [5.43, 6.3, 2.27], [10.24, 5.7, 7.19], [5.45, 2.33, 8.42]], "Si": [[1.62, 0.38, 8.19], [7.08, 6.87, 1.82], [4.81, 9.03, 6.1], [5.01, 1.88, 1.24], [7.21, 4.88, 10.11], [4.52, 7.67, 3.2], [2.94, 7.65, 9.28], [0.11, 9.05, 8.02], [5.54, 4.86, 3.41], [5.09, 0.04, 2.56], [0.33, 6.25, 8.74], [4.56, 5.67, 0.75], [5.23, 1.34, 5.05], [6.98, 8.89, 4.11], [2.46, 6.84, 3.97], [9.69, 6.89, 6.08], [2.79, 5.76, 7.04], [9.49, 7.62, 3.19], [4.45, 1.05, 7.81], [1.52, 4.84, 3.12], [9.74, 3.57, 9.5], [5.11, 8.47, 0.42], [2.04, 2.85, 8.54], [0.12, 9.58, 5.16], [2.83, 2.72, 5.92], [7.17, 1.92, 8.65], [8.04, 0.54, 5.75], [9.71, 5.66, 1.13], [9.69, 0.63, 7.93], [0.16, 8.47, 0.29], [7.63, 3.96, 2.66], [0.37, 4.14, 6.74], [0.13, 0.7, 9.96], [0.07, 0.02, 2.44], [2.51, 0.48, 4.09], [0.27, 2.95, 1.92], [6.78, 8.31, 6.82], [0.08, 2.02, 4.67], [2.56, 8.65, 6.25], [2.67, 4.45, 0.62], [8.89, 4.73, 4.49], [4.74, 3.12, 9.81]]}}, "density": {"method": "It's an input.", "g_per_cm3": 2.73}, "pressure": {"method": "The static pressure at that density, in r²SCAN+rVV10 by our DFT code.", "known_error": "It was within 1.5 GPa of VASP's in 19 films. It depends on the quench, and isn't a prediction of a deposited film's stress.", "gpa": 7.2}, "thermal_conductivity": {"method": "Calculated by the harmonic theory of Allen and Feldman, in r²SCAN+rVV10 without spin, by our plane-wave PAW DFT code. That relaxed the cell's atoms again at its volume, to 0.003 eV/Å, and found its force constants by perturbation theory, at 500 eV and the k-point (¼, ¼, ¼). They were interpolated to 4×4×4 wavevectors, with the long-ranged forces of the Born charges. A mode's diffusivity sums its couplings to the others by the heat flux, and we gave that sum's delta function a Gaussian's standard deviation of 1.8 meV, which is four spacings of the lower half of the modes. The modes have Bose–Einstein statistics, and the structure is frozen at every temperature. Anharmonicity, the long free paths of sound waves, any electrons' heat and a film's interfaces are left out.", "known_error": "It failed its check, and can read far too low. For 17 films of silicon nitride, silicon and carbon at room temperature, it gave a median 0.7 of the measured value, and 0.4 to 1.0 for eight in ten. It told them apart no better than one constant does. Hydrogenated silicon came out at a third of the measured value, and a bulk diamond-like carbon at under a tenth. Three carbon films read 0.8 to 1.5 at room temperature, and 0.4 to 0.9 at 100 K.", "cautions": ["Some of these results are doubtful; see the notes after them."], "at_300_k_w_per_m_k": 1.15, "along_x_y_and_z_at_300_k_w_per_m_k": [1.03, 1.18, 1.23], "by_temperature_w_per_m_k": {"100 K": 0.461, "150 K": 0.715, "200 K": 0.903, "250 K": 1.04, "300 K": 1.15, "400 K": 1.28, "500 K": 1.37, "600 K": 1.42}, "notes_on_the_results": {"cautions": ["In this cell, halving or doubling the Gaussian changes the value at 100 K by 15%."]}}, "dielectric_response": {"method": "Perturbation theory in r²SCAN+rVV10 by our DFT code, on a shifted 2×2×2 mesh, with the ions' part from the harmonic modes at Γ. One soft mode can dominate that part in a cell.", "known_error": "These weren't checked against measurements, and defect levels in a quenched cell's gap can inflate them. In 16 cells the electronic constant was a median 7% above that of a method in VASP, and the static one 11%.", "electronic_dielectric_constant": 5.2, "static_dielectric_constant": 10.0, "mean_born_charges_e": {"C": -1.25, "H": -0.07, "N": -2.69, "Si": 2.72}}, "run_times": ["r²SCAN+rVV10 relaxation, perturbation theory with a field and Allen–Feldman sums in our DFT code (126 atoms): 779 s on 16 vCPUs (AMD EPYC)."]}